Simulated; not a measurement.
{"series": "Responses to fields and strains: HfO2 with 2 Al on cation sites and 2 X on cation sites, in a cell of 32 formula units, stress-free", "what_changes": "the element X", "about": "These values are gathered from the members' own records, and the series may have further members that aren't given here. A pair of members is compared in the methods that have both. The methods disagree on it if two put it in opposite orders, each by more than any stated margin, and it's otherwise too close to tell if one is within that margin. Signs are counted likewise. A percentage is null where the mean size is within the margin. Agreement between methods doesn't show that they're right.", "quantities": [{"quantity": "the polar phase's mean static permittivity", "methods_and_checks": ["DFT, for one domain at 0 K, from structures that the learned potential PET-MAD proposed. Each functional has its own relaxations. Against measurements, the static permittivity of stress-free cells in r²SCAN+rVV10 had errors of −31 to +145% (8 values) in HfO2 and its alloys and −11 to +27% (6 values) in ZrO2 and its alloys."], "members": [{"member": "Nb", "r²SCAN+rVV10": 22.2, "r²SCAN": 23.3, "PBEsol": 23.5, "LDA": 22.1, "HSE06": 22.8}, {"member": "Ta", "r²SCAN+rVV10": 21.8, "r²SCAN": 22.9, "PBEsol": 23.1, "LDA": 21.7, "HSE06": 22.3}, {"member": "V", "note": "In HSE06 the polar cell lies 26% of the way from the pure phase to the monoclinic phase, so its piezoelectric constants can be far from an undistorted one's.", "r²SCAN+rVV10": 28.1, "r²SCAN": 30.1, "PBEsol": 29.7, "LDA": 25.3, "HSE06": 31.6}, {"member": "P", "note": "No value in r²SCAN+rVV10. It distorted past our own limits for counting it as that phase, or changed its variant."}], "agreement": {"margin": 0.3, "all methods": {"on_each_member's_sign": {"agree": 3, "disagree": 0}, "on_each_pair's_order": {"agree": 3, "disagree": 0}}, "r²SCAN against r²SCAN+rVV10": {"on_each_member's_sign": {"agree": 3, "disagree": 0}, "on_each_pair's_order": {"agree": 3, "disagree": 0}, "mean_difference": 1.4, "mean_absolute_difference_as_percent_of_the_mean_size": 5.8, "mean_absolute_difference_in_changes_between_members_as_percent_of_their_mean_size": 14.3}, "PBEsol against r²SCAN+rVV10": {"on_each_member's_sign": {"agree": 3, "disagree": 0}, "on_each_pair's_order": {"agree": 3, "disagree": 0}, "mean_difference": 1.4, "mean_absolute_difference_as_percent_of_the_mean_size": 5.8, "mean_absolute_difference_in_changes_between_members_as_percent_of_their_mean_size": 4.8}, "LDA against r²SCAN+rVV10": {"on_each_member's_sign": {"agree": 3, "disagree": 0}, "on_each_pair's_order": {"agree": 3, "disagree": 0}, "mean_difference": -1.0, "mean_absolute_difference_as_percent_of_the_mean_size": 4.2, "mean_absolute_difference_in_changes_between_members_as_percent_of_their_mean_size": 42.9}, "HSE06 against r²SCAN+rVV10": {"on_each_member's_sign": {"agree": 3, "disagree": 0}, "on_each_pair's_order": {"agree": 3, "disagree": 0}, "mean_difference": 1.53, "mean_absolute_difference_as_percent_of_the_mean_size": 6.4, "mean_absolute_difference_in_changes_between_members_as_percent_of_their_mean_size": 47.6}}}, {"quantity": "the polar phase's e33, in C/m²", "methods_and_checks": ["DFT, for one domain at 0 K, from structures that the learned potential PET-MAD proposed. Each functional has its own relaxations. Signs are for an axis along the polarisation, as counted from the fluorite structure. This quantity wasn't checked against measurements in HfO2 or ZrO2."], "members": [{"member": "Nb", "r²SCAN+rVV10": -1.57, "r²SCAN": -1.57, "PBEsol": -1.5, "LDA": -1.58, "HSE06": -1.66}, {"member": "Ta", "r²SCAN+rVV10": -1.57, "r²SCAN": -1.58, "PBEsol": -1.51, "LDA": -1.58, "HSE06": -1.66}, {"member": "V", "note": "In HSE06 the polar cell lies 26% of the way from the pure phase to the monoclinic phase, so its piezoelectric constants can be far from an undistorted one's.", "r²SCAN+rVV10": -1.79, "r²SCAN": -2.11, "PBEsol": -1.68, "LDA": -1.78, "HSE06": -2.45}, {"member": "P", "note": "No value in r²SCAN+rVV10. It distorted past our own limits for counting it as that phase, or changed its variant."}], "agreement": {"margin": 0.015, "all methods": {"on_each_member's_sign": {"agree": 3, "disagree": 0}, "on_each_pair's_order": {"agree": 2, "disagree": 0, "too_close_to_tell": 1}}, "r²SCAN against r²SCAN+rVV10": {"on_each_member's_sign": {"agree": 3, "disagree": 0}, "on_each_pair's_order": {"agree": 2, "disagree": 0, "too_close_to_tell": 1}, "mean_difference": -0.11, "mean_absolute_difference_as_percent_of_the_mean_size": 6.7, "mean_absolute_difference_in_changes_between_members_as_percent_of_their_mean_size": 145.5}, "PBEsol against r²SCAN+rVV10": {"on_each_member's_sign": {"agree": 3, "disagree": 0}, "on_each_pair's_order": {"agree": 2, "disagree": 0, "too_close_to_tell": 1}, "mean_difference": 0.08, "mean_absolute_difference_as_percent_of_the_mean_size": 4.9, "mean_absolute_difference_in_changes_between_members_as_percent_of_their_mean_size": 22.7}, "LDA against r²SCAN+rVV10": {"on_each_member's_sign": {"agree": 3, "disagree": 0}, "on_each_pair's_order": {"agree": 2, "disagree": 0, "too_close_to_tell": 1}, "mean_difference": -0.00333, "mean_absolute_difference_as_percent_of_the_mean_size": 0.6, "mean_absolute_difference_in_changes_between_members_as_percent_of_their_mean_size": 9.1}, "HSE06 against r²SCAN+rVV10": {"on_each_member's_sign": {"agree": 3, "disagree": 0}, "on_each_pair's_order": {"agree": 2, "disagree": 0, "too_close_to_tell": 1}, "mean_difference": -0.28, "mean_absolute_difference_as_percent_of_the_mean_size": 17.0, "mean_absolute_difference_in_changes_between_members_as_percent_of_their_mean_size": 259.1}}}, {"quantity": "the polar phase's d33 with its plane clamped, in pm/V", "methods_and_checks": ["DFT, for one domain at 0 K, from structures that the learned potential PET-MAD proposed. Each functional has its own relaxations. Signs are for an axis along the polarisation, as counted from the fluorite structure. This quantity wasn't checked against measurements in HfO2 or ZrO2."], "members": [{"member": "Nb", "r²SCAN+rVV10": -3.9, "r²SCAN": -3.94, "PBEsol": -3.91, "LDA": -3.94, "HSE06": -4.2}, {"member": "Ta", "r²SCAN+rVV10": -3.88, "r²SCAN": -3.95, "PBEsol": -3.9, "LDA": -3.92, "HSE06": -4.15}, {"member": "V", "note": "In HSE06 the polar cell lies 26% of the way from the pure phase to the monoclinic phase, so its piezoelectric constants can be far from an undistorted one's. The polar phase's softest strain has a modulus of 39 GPa in r²SCAN+rVV10, 21 GPa in r²SCAN, 35 GPa in PBEsol, 75 GPa in LDA and 13 GPa in HSE06, so the constants d that involve it are uncertain.", "r²SCAN+rVV10": -4.75, "r²SCAN": -7.06, "PBEsol": -4.64, "LDA": -4.58, "HSE06": -9.12}, {"member": "P", "note": "No value in r²SCAN+rVV10. It distorted past our own limits for counting it as that phase, or changed its variant."}], "agreement": {"margin": 0.05, "all methods": {"on_each_member's_sign": {"agree": 3, "disagree": 0}, "on_each_pair's_order": {"agree": 2, "disagree": 0, "too_close_to_tell": 1}}, "r²SCAN against r²SCAN+rVV10": {"on_each_member's_sign": {"agree": 3, "disagree": 0}, "on_each_pair's_order": {"agree": 2, "disagree": 0, "too_close_to_tell": 1}, "mean_difference": -0.807, "mean_absolute_difference_as_percent_of_the_mean_size": 19.3, "mean_absolute_difference_in_changes_between_members_as_percent_of_their_mean_size": 260.9}, "PBEsol against r²SCAN+rVV10": {"on_each_member's_sign": {"agree": 3, "disagree": 0}, "on_each_pair's_order": {"agree": 2, "disagree": 0, "too_close_to_tell": 1}, "mean_difference": 0.0267, "mean_absolute_difference_as_percent_of_the_mean_size": 1.1, "mean_absolute_difference_in_changes_between_members_as_percent_of_their_mean_size": 14.9}, "LDA against r²SCAN+rVV10": {"on_each_member's_sign": {"agree": 3, "disagree": 0}, "on_each_pair's_order": {"agree": 2, "disagree": 0, "too_close_to_tell": 1}, "mean_difference": 0.03, "mean_absolute_difference_as_percent_of_the_mean_size": 2.0, "mean_absolute_difference_in_changes_between_members_as_percent_of_their_mean_size": 24.1}, "HSE06 against r²SCAN+rVV10": {"on_each_member's_sign": {"agree": 3, "disagree": 0}, "on_each_pair's_order": {"agree": 2, "disagree": 0, "too_close_to_tell": 1}, "mean_difference": -1.65, "mean_absolute_difference_as_percent_of_the_mean_size": 39.4, "mean_absolute_difference_in_changes_between_members_as_percent_of_their_mean_size": 471.3}}}, {"quantity": "the tetragonal phase's mean static permittivity", "methods_and_checks": ["DFT, for one domain at 0 K, from structures that the learned potential PET-MAD proposed. Each functional has its own relaxations. Against measurements, the static permittivity of stress-free cells in r²SCAN+rVV10 had errors of −31 to +145% (8 values) in HfO2 and its alloys and −11 to +27% (6 values) in ZrO2 and its alloys."], "members": [{"member": "Nb", "note": "In every method the tetragonal cell has distorted with the cell's own period, and only 18 to 50% of the Hf and Zr that could have eight bonds keep them. That can halve its permittivity. In r²SCAN+rVV10 the tetragonal cell would deform if it were wholly free, so its permittivity is only that of a held cell. The other methods weren't tested for that. The tetragonal phase's atoms moved further after its cell was relaxed, which leaves a stress of 0.4 GPa in LDA.", "PBEsol": 24.9, "LDA": 33.1, "HSE06": 22.4}, {"member": "Ta", "note": "In every method the tetragonal cell has distorted with the cell's own period, and only 18 to 43% of the Hf and Zr that could have eight bonds keep them. That can halve its permittivity.", "r²SCAN+rVV10": 24.7, "r²SCAN": 22.9, "PBEsol": 24.1, "LDA": 28.7, "HSE06": 21.8}, {"member": "V", "note": "In every method the tetragonal cell has distorted with the cell's own period, and only 57 to 61% of the Hf and Zr that could have eight bonds keep them. That can halve its permittivity.", "r²SCAN+rVV10": 30.4, "r²SCAN": 31.6, "PBEsol": 33.9, "LDA": 31.7, "HSE06": 29.8}, {"member": "P", "note": "In every method the tetragonal cell has distorted with the cell's own period, and only 50% of the Hf and Zr that could have eight bonds keep them. That can halve its permittivity.", "r²SCAN+rVV10": 26.4, "r²SCAN": 27.3, "PBEsol": 28.8, "LDA": 28.5, "HSE06": 26.6}]}, {"quantity": "the monoclinic phase's mean static permittivity", "methods_and_checks": ["DFT, for one domain at 0 K, from structures that the learned potential PET-MAD proposed. Each functional has its own relaxations. Against measurements, the static permittivity of stress-free cells in r²SCAN+rVV10 had errors of −31 to +145% (8 values) in HfO2 and its alloys and −11 to +27% (6 values) in ZrO2 and its alloys."], "members": [{"member": "Nb", "r²SCAN+rVV10": 18.3, "r²SCAN": 18.7, "PBEsol": 19.3, "LDA": 18.4, "HSE06": 18.2}, {"member": "Ta", "r²SCAN+rVV10": 17.9, "r²SCAN": 18.3, "PBEsol": 18.8, "LDA": 18.0, "HSE06": 17.7}, {"member": "V", "r²SCAN+rVV10": 20.0, "r²SCAN": 20.2, "PBEsol": 21.6, "LDA": 24.5, "HSE06": 19.5}, {"member": "P", "r²SCAN+rVV10": 16.6, "r²SCAN": 17.0, "PBEsol": 17.4, "LDA": 16.5, "HSE06": 16.6}], "agreement": {"margin": 0.2, "all methods": {"on_each_member's_sign": {"agree": 4, "disagree": 0}, "on_each_pair's_order": {"agree": 6, "disagree": 0}}, "r²SCAN against r²SCAN+rVV10": {"on_each_member's_sign": {"agree": 4, "disagree": 0}, "on_each_pair's_order": {"agree": 6, "disagree": 0}, "mean_difference": 0.35, "mean_absolute_difference_as_percent_of_the_mean_size": 1.9, "mean_absolute_difference_in_changes_between_members_as_percent_of_their_mean_size": 5.7}, "PBEsol against r²SCAN+rVV10": {"on_each_member's_sign": {"agree": 4, "disagree": 0}, "on_each_pair's_order": {"agree": 6, "disagree": 0}, "mean_difference": 1.08, "mean_absolute_difference_as_percent_of_the_mean_size": 5.9, "mean_absolute_difference_in_changes_between_members_as_percent_of_their_mean_size": 23.6}, "LDA against r²SCAN+rVV10": {"on_each_member's_sign": {"agree": 4, "disagree": 0}, "on_each_pair's_order": {"agree": 6, "disagree": 0}, "mean_difference": 1.15, "mean_absolute_difference_as_percent_of_the_mean_size": 6.6, "mean_absolute_difference_in_changes_between_members_as_percent_of_their_mean_size": 130.2}, "HSE06 against r²SCAN+rVV10": {"on_each_member's_sign": {"agree": 4, "disagree": 0}, "on_each_pair's_order": {"agree": 6, "disagree": 0}, "mean_difference": -0.2, "mean_absolute_difference_as_percent_of_the_mean_size": 1.1, "mean_absolute_difference_in_changes_between_members_as_percent_of_their_mean_size": 15.1}}}]}